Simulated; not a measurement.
{"formula": "SnSe2", "space_group": "P-3m1", "property": "vacancy", "of": {"defect": "Se vacancy", "charge": 0}, "method": {"name": "r²SCAN+rVV10 supercell, relaxed in a fixed cell", "program": "dft", "known_error": "In 25 pure metals the vacancy's energy was 0.3 eV from the measured one on average and up to 1.1 eV off, and five vacancies other than O's in compounds with a gap were 0.2 to 1.1 eV too low; no alloy or metallic compound was checked, and of magnetic compounds only two oxides, whose O vacancies were 0.3 and 0.9 eV too high."}, "notes": ["It is in a supercell of 72 atoms that repeats every 12.5 Å.", "In the compound the chemical potential of Se is at most its element's, and wherever it is lower, the vacancy costs less by as much.", "This functional tends to spread electrons that may really be localised, with a distortion and a deep level, and no starting structure was made to localise one.", "Only the neutral defect was calculated, though in a crystal with a gap a charged one may cost less.", "The values leave out spin–orbit coupling."], "caution": "Some of these results are doubtful; see the notes after them.", "structure": {"cell": {"a": 3.825, "c": 6.233}, "sites": [["Sn", "1a", 0, 0, 0], ["Se", "2d", "1/3", "2/3", 0.2529]], "relaxed_in": "r²SCAN+rVV10", "starting_structure": "a measured one from the Crystallography Open Database"}, "values": {"formation_energy_with_its_atom_put_in_its_element_eV": 1.82, "the_same_with_no_atom_moved_eV": 2.24, "element_as": "trigonal Se (space group P3_121)", "change_of_net_moment_muB": 0.0}, "ground_state": {"method": "r²SCAN+rVV10", "program": "dft", "energy_above_hull_meV_per_atom": 0, "magnetic_order": "none"}, "notes_on_the_results": {"notes": ["Relaxing moves the nearest atoms: 3 Sn by 0.29 Å outwards on average.", "The crystal's gap in r²SCAN+rVV10 is 0.90 eV, and the vacancy leaves 2.0 electrons in the conduction band or near it. Electrons or holes crowd the band of so small a cell, and an estimate of that, 0.17 eV, has been taken off the energy. Even so, the vacancy's energy can lie 0.5 eV from a lone one's.", "A learned potential (PET-OMat) gave DFT its first guess. It also pushed the atoms around this vacancy to look for other minima, and the lowest that it reached in that way led DFT to the same energy as another starting structure.", "The remaining notes are on the crystal's structure and ground state.", "At its size, the gap in r²SCAN+rVV10 is typically 20 to 40% too narrow, by our tests, and can be under half the real one."]}, "run_times": {"this_property": ["The learned potential PET-OMat, relaxations of a supercell with a vacancy (71 atoms, 1 defect position): 35 s on 16 vCPUs (AMD EPYC).", "r²SCAN+rVV10 relaxation in a fixed cell, 3 runs (2×2×2 k-mesh): from 4.8 min (71 atoms, 5 steps) to 10 min (71 atoms, 8 steps) on 16 vCPUs (AMD EPYC), summing to 23 min.", "r²SCAN+rVV10 single point, 6 runs (71 atoms): from 67 s (2×2×2 k-mesh) to 5.7 min (2×2×2 k-mesh, spin-polarised) on 16 vCPUs (AMD EPYC), summing to 20 min.", "r²SCAN+rVV10 single point, 2 runs (3 atoms): 2 s (192 k-points) and 4 s (648 k-points) on 4 vCPUs (AMD EPYC).", "Together these used 12 vCPU-hours.", "Its runs, timed or not, include those on the perfect crystal, but not any shared ones behind its element's energy."]}}